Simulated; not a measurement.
{"formula": "Sc2In4O9", "space_group": "P-3c1", "property": "Seebeck coefficient against doping and temperature", "of": {"carriers": "holes"}, "method": {"name": "Boltzmann equation at a constant relaxation time, on r²SCAN's bands with spin–orbit coupling", "program": "The DFT code and BoltzTraP2 26.3.1", "known_error": "In our only tests with gaps over 1 eV in r²SCAN, on three oxides and TiCoSb, whose gaps reach 2.2 eV, it fell short of all 14 measured coefficients, typically by a third. Our checks add no k-points between the lines that a note describes, so a value can occasionally be off by several times what they show, above all where many bands cross near an edge, as in a supercell."}, "notes": ["Each mass is that of one parabolic band with as many holes and the same conductivity or Seebeck coefficient.", "The values without an axis are for grains of all orientations side by side.", "While one sign of carrier conducts, the coefficient depends on how the relaxation time changes with energy, and not on its length. The second set of values has scattering in proportion to the density of states, which in doped crystals missed measurements by more, nearly always falling short, and sometimes had the wrong sign.", "Doping only moves the Fermi level in the static crystal's bands, which is crude at 10²¹ per cm³. Phonon drag and polarons are left out, and whether the crystal can be so doped or so heated isn't calculated.", "The remaining notes are on the crystal's structure and ground state.", "The gap in r²SCAN is typically 20 to 30% too narrow, by our tests."], "caution": "Some of these results are doubtful; see the notes after them.", "values": {"net_doping_per_cm3": [1e+18, 1e+19, 1e+20, 1e+21], "seebeck_coefficient_microvolt_per_K": {"300 K": [639, 442, 255, 122], "600 K": [783, 585, 389, 206], "900 K": [850, 652, 454, 261]}, "seebeck_coefficient_with_scattering_by_density_of_states_microvolt_per_K": {"300 K": [562, 364, 173, 6], "600 K": [683, 485, 288, 99], "900 K": [753, 554, 356, 162]}, "seebeck_coefficient_by_axis_microvolt_per_K": {"a": {"300 K": [636, 439, 251, 118], "600 K": [781, 582, 386, 204], "900 K": [846, 648, 450, 258]}, "c": {"300 K": [647, 449, 263, 131], "600 K": [789, 591, 394, 210], "900 K": [858, 660, 462, null]}}, "conductivity_over_relaxation_time_1e18_per_ohm_m_s": {"300 K": [0.013, 0.13, 1.3, 8.2], "600 K": [0.006, 0.06, 0.59, 4.9], "900 K": [0.0038, 0.038, 0.37, 3.4]}, "conductivity_over_relaxation_time_by_axis_1e18_per_ohm_m_s": {"a": {"300 K": [0.014, 0.14, 1.3, 8.3], "600 K": [0.0061, 0.061, 0.6, 5.0], "900 K": [0.0038, 0.038, 0.38, 3.5]}, "c": {"300 K": [0.012, 0.12, 1.1, 7.8], "600 K": [0.0057, 0.057, 0.56, 4.8], "900 K": [0.0037, 0.037, 0.36, null]}}, "fermi_level_below_the_valence_band_top_eV": {"300 K": [-0.13, -0.07, 0.0, 0.08], "600 K": [-0.35, -0.23, -0.11, 0.02], "900 K": [-0.6, -0.42, -0.24, -0.05]}, "conductivity_mass_in_electron_masses": {"300 K": [2.1, 2.1, 2.2, 3.5], "600 K": [4.7, 4.7, 4.8, 5.7], "900 K": [7.5, 7.5, 7.6, 8.2]}, "seebeck_mass_in_electron_masses": {"300 K": [3.1, 3.1, 3.3, 4.6], "600 K": [4.7, 4.7, 4.8, 5.1], "900 K": [5.3, 5.3, 5.3, 5.4]}, "highest_power_factor_over_relaxation_time_1e10_W_per_m_K2_s": {"300 K": 12, "600 K": 21, "900 K": 23}, "doping_at_that_power_factor_per_cm3": {"300 K": 1e+21, "600 K": 1e+21, "900 K": 1e+21}, "seebeck_coefficient_at_that_power_factor_microvolt_per_K": {"300 K": 124, "600 K": 206, "900 K": 261}, "gap_of_these_bands_eV": 3.06}, "structure": {"cell": {"a": 5.441, "c": 14.524}, "sites": [["Sc", "4c", 0, 0, 0.1448], ["In", "4d", "1/3", "2/3", 0.0233], ["In", "4d", "1/3", "2/3", 0.3096], ["O", "6f", 0.2903, 0, 0.25], ["O", "12g", 0.0359, 0.3604, 0.9161]], "relaxed_in": "r²SCAN", "starting_structure": "a calculated one from the Alexandria database"}, "ground_state": {"method": "r²SCAN", "program": "dft", "energy_above_hull_meV_per_atom": 41, "magnetic_order": "none"}, "notes_on_the_results": {"notes": ["The bands have a gap of 3.06 eV, against a gap of 3.06 eV without spin–orbit coupling.", "The sums count the calculated bands' states within 1.2 eV of the band edges, with BoltzTraP2's limit on the Fermi function's argument (fd._FD_XMAX) set to 60. For the second set, our script finds the mean squared velocity at each energy in bins of 0.005 meV, on up to eight randomly shifted k-meshes.", "BoltzTraP2 interpolated the bands from 638 k-points that symmetry leaves distinct, and misses further points near the edges by about 1 meV. The crystal's lattice planes lie up to 14.5 Å apart, so each k-point near a band edge was put on a line of 16 across the zone, at right angles to those planes. As a check, the sums were repeated with lines of half as many, and with a Fourier series that is smoother from one line to the next, each time with other random shifts. That changes the given tables of Seebeck coefficients and conductivities by 5% or less, with a coefficient's size taken as at least 86 μV/K and at most 500. Any that it changes by over 5%, or doesn't give, is null, as is an axis's coefficient wherever its conductivity is. So is any mass or power factor that rests on one, or itself changes by over 10%, or whose best doping isn't settled.", "The highest power factor is sought among the dopings of 10¹⁷ to 10²¹ per cm³ that give the coefficient the carriers' own sign, and leave the Fermi level within 0.5 eV of the gap. At 600 and 900 K it is still rising at one of those limits."]}, "run_times": {"this_property": ["r²SCAN+SOC single point with band energies, 3 runs (30 atoms, 36 k-points): from 21 s (bands at 19 k-points) to 68 s (bands at 82 k-points) on 16 vCPUs (AMD EPYC), summing to 1.9 min.", "r²SCAN+SOC single point with band energies, 4 runs (30 atoms, 36 k-points): from 1.7 min (bands at 140 k-points) to 6.7 min (bands at 141 k-points) on 16 vCPUs (Intel Xeon), summing to 17 min.", "BoltzTraP2, band interpolation and Boltzmann transport, 3 runs (30 atoms, 22 bands): from 23 s (326 irreducible k-points) to 30 s (638 irreducible k-points) on 4 vCPUs (AMD EPYC), summing to 79 s.", "Together these used 5.2 vCPU-hours."]}}